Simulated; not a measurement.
{"formula": "MgZn2O3", "space_group": "Imm2", "property": "shifts of the vibrations at Γ with pressure", "method": {"name": "harmonic modes at Γ, from force constants by perturbation theory in r²SCAN, in cells with 2% less and more volume, with the shape and atoms relaxed", "program": "The DFT code, with our own scripts for the modes and their slopes", "known_error": "In our tests on 14 insulators without moments, half of 62 measured slopes, all under 10 cm⁻¹ per GPa, were met within 0.4, and nine in ten within 1.1."}, "notes": ["A Grüneisen parameter is −d ln ν/d ln V, and a slope is that times the frequency over the bulk modulus, both at zero pressure and 0 K.", "In our tests, two codes' Grüneisen parameters differed by up to 0.15 for lines above 170 cm⁻¹, and mostly by up to 0.4 for those from 90 to 150, and none under 90 was compared. For a line near 90 cm⁻¹ that pressure softens fast, they were −5.9 and −4.4.", "Polar modes are taken at their transverse frequencies.", "The remaining notes are on the crystal's structure and ground state.", "The gap of an oxide of Zn, Cd, In or tetravalent Sn in r²SCAN is often half the real one."], "structure": {"cell": {"a": 3.231, "b": 9.662, "c": 4.536}, "sites": [["Mg", "2a", 0, 0, 0], ["Zn", "4d", 0, 0.3333, 0.9961], ["O", "2b", 0, 0.5, 0.7443], ["O", "4d", 0, 0.1656, 0.7481]], "relaxed_in": "r²SCAN", "starting_structure": "a calculated one from the Alexandria database"}, "values": {"highest_mode_slope_cm-1_per_GPa": 7.2, "highest_mode_gruneisen_parameter": 1.85, "least_gruneisen_parameter_of_modes_from_50_cm-1": -0.8, "modes": [{"frequency_cm-1": 119, "symmetry": "A2", "allowed_in": "Raman", "gruneisen_parameter": -0.8, "slope_cm-1_per_GPa": -0.7, "kinetic_energy_and_motion": "Zn 90%"}, {"frequency_cm-1": 168, "symmetry": "B1", "allowed_in": "Raman and infrared", "gruneisen_parameter": -0.8, "slope_cm-1_per_GPa": -1.0, "kinetic_energy_and_motion": "Mg 49%, O 30%, Zn 21%"}, {"frequency_cm-1": 195, "symmetry": "A1", "allowed_in": "Raman and infrared", "gruneisen_parameter": 0.29, "slope_cm-1_per_GPa": 0.4, "kinetic_energy_and_motion": "Zn 87%"}, {"frequency_cm-1": 199, "symmetry": "B2", "allowed_in": "Raman and infrared", "gruneisen_parameter": 0.42, "slope_cm-1_per_GPa": 0.6, "kinetic_energy_and_motion": "Zn 88%"}, {"frequency_cm-1": 307, "symmetry": "B2", "allowed_in": "Raman and infrared", "gruneisen_parameter": 1.07, "slope_cm-1_per_GPa": 2.3, "kinetic_energy_and_motion": "Mg 39%, Zn 39%, O 22%"}, {"frequency_cm-1": 307, "symmetry": "A1", "allowed_in": "Raman and infrared", "gruneisen_parameter": 1.14, "slope_cm-1_per_GPa": 2.5, "kinetic_energy_and_motion": "Zn 39%, Mg 38%, O 23%"}, {"frequency_cm-1": 402, "symmetry": "B1", "allowed_in": "Raman and infrared", "gruneisen_parameter": 1.98, "slope_cm-1_per_GPa": 5.6, "kinetic_energy_and_motion": "O 83%; stretches Zn–O"}, {"frequency_cm-1": 443, "symmetry": "A2", "allowed_in": "Raman", "gruneisen_parameter": 1.9, "slope_cm-1_per_GPa": 6.0, "kinetic_energy_and_motion": "O 90%; stretches Zn–O"}, {"frequency_cm-1": 443, "symmetry": "A1", "allowed_in": "Raman and infrared", "gruneisen_parameter": 1.61, "slope_cm-1_per_GPa": 5.0, "kinetic_energy_and_motion": "O 71%, Mg 23%; stretches Zn–O"}, {"frequency_cm-1": 445, "symmetry": "B2", "allowed_in": "Raman and infrared", "gruneisen_parameter": 1.5, "slope_cm-1_per_GPa": 4.7, "kinetic_energy_and_motion": "O 72%, Mg 22%; stretches Zn–O"}, {"frequency_cm-1": 512, "symmetry": "A1", "allowed_in": "Raman and infrared", "gruneisen_parameter": 1.32, "slope_cm-1_per_GPa": 4.8, "kinetic_energy_and_motion": "O 99%"}, {"frequency_cm-1": 527, "symmetry": "B2", "allowed_in": "Raman and infrared", "gruneisen_parameter": 1.34, "slope_cm-1_per_GPa": 5.0, "kinetic_energy_and_motion": "O 97%; stretches Zn–O"}, {"frequency_cm-1": 537, "symmetry": "B2", "allowed_in": "Raman and infrared", "gruneisen_parameter": 1.73, "slope_cm-1_per_GPa": 6.6, "kinetic_energy_and_motion": "O 77%, Mg 22%; stretches Mg–O"}, {"frequency_cm-1": 542, "symmetry": "A1", "allowed_in": "Raman and infrared", "gruneisen_parameter": 1.64, "slope_cm-1_per_GPa": 6.3, "kinetic_energy_and_motion": "O 76%, Mg 22%; stretches Mg–O and Zn–O"}, {"frequency_cm-1": 545, "symmetry": "B1", "allowed_in": "Raman and infrared", "gruneisen_parameter": 1.85, "slope_cm-1_per_GPa": 7.2, "kinetic_energy_and_motion": "O 63%, Mg 37%; stretches Mg–O"}], "bulk_modulus_GPa": 141, "percent_change_of_axes_for_1_percent_of_volume": {"a": 0.32, "b": 0.33, "c": 0.36}}, "ground_state": {"method": "r²SCAN", "program": "dft", "energy_above_hull_meV_per_atom": 47, "magnetic_order": "none"}, "notes_on_the_results": {"notes": ["A separate calculation of its harmonic spectrum, by frozen waves, found no imaginary mode at its own wavevectors."]}, "run_times": {"this_property": ["r²SCAN relaxation in a fixed cell, 8 runs (6 atoms, 540 k-points): from 8 s (2 steps) to 24 s (4 steps) on 4 vCPUs (AMD EPYC), summing to 1.7 min.", "r²SCAN DFPT Γ-point phonons with their ground state, 3 runs (6 atoms, 192 k-points): 12 to 15 s each on 16 vCPUs (AMD EPYC), summing to 41 s.", "Together these used 18 vCPU-minutes."]}}